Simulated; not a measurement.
{"film": "amorphous In–Zn oxide (In:Zn = 2:1)", "defect": "one added H", "series": "Added H atoms in amorphous In–Zn oxide (In:Zn = 2:1), from site to site", "method": "Plane-wave PAW DFT in our DFT code, at the one k-point (¼, ¼, ¼) and at the film's own fixed lattice. r²SCAN found the structures, with the middle of a smooth cutoff at 330 eV in the searches and then at 540 eV. HSE06, DD-PBE0 and HISS are single points at those structures, at 510 eV. DD-PBE0 has 1/ε∞ = 0.246 of exact exchange, by the film's calculated ε∞, and HISS is a double range-separated hybrid. An even number of electrons was relaxed without spin, and then tested for a lower magnetic state in r²SCAN, but in the hybrids only at saddles with a narrow gap. \"HSE06, relaxed\" is no single point, but has each structure converged again in HSE06. At each charge DFT relaxed starting structures about the site, and for a full shell that stayed there a learned potential proposed more. The lowest form at the site was taken, which needn't be the lowest in the cell. Where hops were searched, it then settled, step by step, into any lower minimum that it reaches with its electrons kept, either over less than 0.2 eV or, if that minimum is no hop away, by a way no higher than its lowest hop. Values are for the settled form unless they say otherwise. H was searched throughout one sphere, of radius 3.5 Å about an O, so its forms lie at different places. At +1 it's a hydroxyl. At −1 it was searched as H⁻ on metal, and separately as a hydroxyl beside two electrons that metals trap within 4.2 Å of the H, and a level takes the lower of those in each method unless it says otherwise. That second search mostly began by drawing two metals together as the O between them made way. It had no learned potential, hops or settling, so how fast its form arises is unknown, and charge 0 wasn't started from it. A hop moves an O or H by over 1.5 Å to another site, or changes what an H is bonded to. It keeps any trapped electrons at every minimum and saddle on its way, and in r²SCAN has a barrier back of at least 0.15 eV. Its barrier is r²SCAN's highest saddle over the start, with no zero-point energy or correction for images. Where it has several, those within 0.1 eV of that one were tested too, and some lower ones, as where its prefactor is large. Its rate adds the waiting time over any of them that lengthens the wait by a quarter or more in some method. An untested one may still be the slowest. A rate is along that one way, and counts no time in any minimum but the start. A hop's end may fall further. A single hop may be undone, so these aren't the activation energies of diffusion. Climbing-image nudged elastic bands (NEBs) ran towards the likeliest neighbouring minima. A saddle was sought at each hump, and any that converged was relaxed down both sides, until saddles, or NEBs with no hump, joined the two ends, or a few rounds had run. The lowest hops found are given, with each sort of end in turn. Rates are from harmonic transition-state theory with quantum modes and no thermal expansion, times Skodje and Truhlar's tunnelling factor for a parabolic barrier. A prefactor is one saddle's rate divided by exp(−barrier/kT), so it includes the zero-point energy, which the barrier leaves out. Every method's rate has r²SCAN's prefactor, in which any other mode within 15 cm⁻¹ of zero counts as 15. The modes are the whole cell's, at the lower cutoff. Structures and charges are r²SCAN's. In, Ga and Zn count as bonded to O within 2.65, 2.35 and 2.5 Å, and to H within 2.45, 2.2 and 2.25. A bond to O is broken or made if it passes that by 0.15 Å on both sides. Coordinates are in Å from the O, the vacant site, the H or the middle of two H.", "film's_making": "The film is modelled by 8 cubic, periodic and stoichiometric cells of 168 atoms, with no surface and no hydrogen of their own. A learned potential cooled each from a melt, at 30 K/ps from 1,900 to 700 K, at no pressure. Most compositions were cooled more slowly, but those like this one then tend to crystallise. r²SCAN relaxed the cells to zero pressure, though a cube keeps a shear stress of about 1 GPa, and aged them: it put a vacancy (neutral, and +2) or a proton at each O, or a hydride beside each metal atom, relaxed, undid that and relaxed again, and kept any form that was over 0.04 eV lower with no O–O or metal–metal bond. A wider search can still find lower ones. A sputtered or ALD film isn't made so, and its structure may differ.", "known_errors": "At 34 sites r²SCAN's search was repeated with twice the effort and another seed. Of their 50 lowest barriers, 37 stayed within 0.05 eV. The rest moved by a median of 24%, and three several-fold, mostly as the defect began in another form. At the full cutoff and with opposite finite differences, 12 hops' r²SCAN prefactors moved by 0.08 of a decade (root mean square; 20%), but the harmonic approximation itself wasn't tested. Converged again in cells eight times as large, in r²SCAN at the lower cutoff, 61 barriers moved by 0.10 eV (root mean square; 12% of their mean), and most where the defect rearranges the film widely. Nine more had saddles whose filled level lay over r²SCAN's conduction edge or within 0.3 eV of it, and at least four of those ionised. Even with their electrons kept at the defect, the nine fell by 25% on average (17% in HSE06 at those structures), and two by over 75%. At the same structures, 31 r²SCAN barriers differed in VASP by 0.05 eV (root mean square; 6%). Against the RPA at the same structures, 36 barriers of defects with H were on average 12% lower in r²SCAN, and 7 to 8% in HSE06 and DD-PBE0, while HISS's scattered by 12%. For 24 of bare vacancies, the root mean square difference was 5% in HSE06 and DD-PBE0, 10% in r²SCAN and 14% in HISS. ", "lab_check": "We found no measurement of single hops in a film, or of H⁻'s, so only H⁺'s long-range diffusion was tested. For H⁺ in crystalline In₂O₃, HSE06's diffusivity at 450 °C was 6 times the measured one, within our bar of 30 times, but its activation energy was 44% (0.21 eV) too high, which misses our bar of 25%. In amorphous InGaZnO₄, HSE06's diffusivity (a geometric mean of eight cells) was off from four measured ones by a factor of 12 (from the logarithms' root mean square), within the bar of 30, being about 12 times too low at 100 °C and 19 times too high at 400. Its activation energy was 54% (0.44 eV) over the slope through those four, which misses the bar of 25%, and the other methods' were 46 to 68% over. The search was widened after the first comparison, in which HSE06 had a factor of 14 and 61%. The four are from one study, by way of a later paper's figure, of films rich in H whose ratio we took to be 1:1:1, and don't lie on one line: deuterium's slope up to 200 °C is 0.89 eV, and H's from 300 °C is 1.29. In crystalline ZnO, where we set no bar as measured slopes disagree, HSE06's diffusivity at 300 °C was about 85 times two measured ones, which traps may lower. Models of films' anneals and transistors' drift that were built on like calculations have missed their tests against measurements.", "cell": {"atoms": "In48 Zn24 O96", "side_Å": 13.01, "film's_density_g/cm³": 6.48}, "site": "cell 6, site 158, an O that was chosen at random, apart from its cell's others", "charges": [{"charge": "+1", "start": {"hydrogen_is": "a hydroxyl", "hydrogen": [{"nearest_O_Å": 0.972, "next_O_Å": 2.59, "between_those_O_Å": 3.05, "nearest_O's_metals": "Zn at 2.11 Å (4 O), In at 2.35 Å (6 O), In at 2.44 Å (6 O)", "Bader_charge_e": 0.57}]}, "search": "15 relaxations at neighbouring places, 42 NEBs and 52 saddles", "hops": [{"hop": "the proton moves to another O", "saddles_on_the_way": 3, "H_moves_Å": [1.33], "film's_change": {"furthest_move": "O by 0.98 Å", "move_over_0.5_Å": "2 O and 1 Zn", "bonds_broken": "1 In–O and 1 Zn–O", "bonds_made": "2 Zn–O"}, "saddle": {"its_unstable_mode_moves_most": "H", "hydrogen": [{"nearest_O_Å": 1.262, "next_O_Å": 1.27, "between_those_O_Å": 2.52, "nearest_O's_metals": "Zn at 2.10 Å (4 O), In at 2.30 Å (6 O), In at 2.35 Å (6 O), In at 2.53 Å (6 O)", "Bader_charge_e": 0.61}], "atoms_within_3.5_Å_of_the_moving_H_xyz": "H 0.00 0.00 0.00; O -0.53 -1.10 -0.32; O 0.37 1.16 0.34; Zn -0.28 1.57 2.13; In -0.68 2.28 -1.21; O -2.24 0.90 -1.15; Zn 1.07 -2.19 -1.13; O 1.43 -1.34 1.87; O 2.45 -0.82 -0.98; In -2.73 -0.25 0.58; In -0.33 -2.45 1.53; In -1.97 -0.90 -2.16; O 1.18 1.99 -2.09; In 2.54 1.85 -0.40; O -2.23 0.91 2.34; O -2.27 -1.76 1.91", "imaginary_wavenumber_cm⁻¹": 1234}, "end": {"hydrogen_is": "a hydroxyl", "hydrogen": [{"nearest_O_Å": 0.978, "next_O_Å": 2.4, "between_those_O_Å": 3.26, "nearest_O's_metals": "Zn at 1.99 Å (4 O), In at 2.27 Å (5 O), In at 2.43 Å (6 O)", "Bader_charge_e": 0.6}]}, "end_over_the_start_eV": {"r²SCAN": 0.19, "HSE06": 0.12, "DD-PBE0": 0.13, "HISS": 0.11, "HSE06, relaxed": 0.13}, "barrier_eV": {"r²SCAN": 0.68, "HSE06": 0.68, "DD-PBE0": 0.68, "HISS": 0.8, "HSE06, relaxed": 0.68}, "barrier's_range_across_methods": {"eV": 0.12, "percent_of_their_mean": 17}, "zero-point_change_eV": -0.14, "rates": {"100 °C": {"prefactor_THz": 3300.0, "log10_of_the_rate_per_second": {"r²SCAN": 6.3, "HSE06": 6.3, "DD-PBE0": 6.3, "HISS": 4.8, "HSE06, relaxed": 6.4}, "range_in_decades": 1.6, "H's_rate_over_D's": 7.3}, "250 °C": {"prefactor_THz": 590.0, "log10_of_the_rate_per_second": {"r²SCAN": 8.2, "HSE06": 8.2, "DD-PBE0": 8.2, "HISS": 7.1, "HSE06, relaxed": 8.2}, "range_in_decades": 1.1, "H's_rate_over_D's": 3.7}, "400 °C": {"prefactor_THz": 270.0, "log10_of_the_rate_per_second": {"r²SCAN": 9.3, "HSE06": 9.3, "DD-PBE0": 9.3, "HISS": 8.5, "HSE06, relaxed": 9.3}, "range_in_decades": 0.9, "H's_rate_over_D's": 2.7}}}, {"hop": "the proton moves to another O", "saddles_on_the_way": 2, "at_the_highest": "H turns on its O", "H_moves_Å": [3.01], "film's_change": {"furthest_move": "O by 0.48 Å", "bonds_broken": "1 In–O", "bonds_made": "1 Zn–O"}, "saddle": {"its_unstable_mode_moves_most": "H", "hydrogen": [{"nearest_O_Å": 0.964, "next_O_Å": 2.65, "between_those_O_Å": 2.95, "nearest_O's_metals": "In at 2.25 Å (6 O), In at 2.37 Å (6 O), In at 2.41 Å (6 O)", "Bader_charge_e": 0.53}], "atoms_within_3.5_Å_of_the_moving_H_xyz": "H 0.00 0.00 0.00; O -0.65 0.26 0.67; Zn 2.09 -0.70 0.04; In -1.75 1.12 -1.24; O 1.24 -1.90 1.37; O -1.66 -0.82 -1.93; In 0.02 -0.64 2.62; O 1.56 -1.57 -1.56; O -0.04 1.44 -2.48; O 2.82 1.05 0.07; In 0.17 -0.72 -3.16; O -1.70 2.83 -0.04; In -2.35 1.67 1.62; O 1.71 0.60 2.93", "imaginary_wavenumber_cm⁻¹": 548}, "end": {"hydrogen_is": "a hydroxyl", "hydrogen": [{"nearest_O_Å": 0.987, "next_O_Å": 1.85, "between_those_O_Å": 2.65, "nearest_O's_metals": "In at 2.19 Å (6 O), In at 2.19 Å (5 O), In at 2.35 Å (6 O)", "Bader_charge_e": 0.59}]}, "end_over_the_start_eV": {"r²SCAN": 0.43, "HSE06": 0.41, "DD-PBE0": 0.41, "HISS": 0.45, "HSE06, relaxed": 0.41}, "barrier_eV": {"r²SCAN": 0.78, "HSE06": 0.81, "DD-PBE0": 0.81, "HISS": 0.81, "HSE06, relaxed": 0.81}, "barrier's_range_across_methods": {"eV": 0.03, "percent_of_their_mean": 4}, "zero-point_change_eV": -0.04, "rates": {"100 °C": {"prefactor_THz": 40.0, "log10_of_the_rate_per_second": {"r²SCAN": 3.1, "HSE06": 2.7, "DD-PBE0": 2.6, "HISS": 2.7, "HSE06, relaxed": 2.7}, "range_in_decades": 0.4, "H's_rate_over_D's": 1.7}, "250 °C": {"prefactor_THz": 34.0, "log10_of_the_rate_per_second": {"r²SCAN": 6.0, "HSE06": 5.7, "DD-PBE0": 5.7, "HISS": 5.7, "HSE06, relaxed": 5.7}, "range_in_decades": 0.3, "H's_rate_over_D's": 1.5}, "400 °C": {"prefactor_THz": 32.0, "log10_of_the_rate_per_second": {"r²SCAN": 7.7, "HSE06": 7.4, "DD-PBE0": 7.4, "HISS": 7.4, "HSE06, relaxed": 7.4}, "range_in_decades": 0.2, "H's_rate_over_D's": 1.5}}}, {"hop": "the proton moves to another O", "saddles_on_the_way": 1, "H_moves_Å": [1.85], "film's_change": {"furthest_move": "Zn by 0.31 Å"}, "saddle": {"its_unstable_mode_moves_most": "H", "hydrogen": [{"nearest_O_Å": 1.256, "next_O_Å": 1.26, "between_those_O_Å": 2.43, "nearest_O's_metals": "Zn at 2.07 Å (4 O), In at 2.30 Å (6 O), In at 2.42 Å (6 O), In at 2.47 Å (6 O)", "Bader_charge_e": 0.59}], "atoms_within_3.5_Å_of_the_moving_H_xyz": "H 0.00 0.00 0.00; O -0.87 -0.44 -0.79; O 0.77 -0.15 0.98; In -0.77 -1.80 1.06; Zn 0.72 -1.44 -1.65; O 2.08 -0.01 -1.62; In 2.81 -0.20 0.36; O 0.44 -2.98 -0.21; O 0.30 3.01 -0.06; In -2.97 0.58 0.03; Zn -0.58 2.54 1.63; O -2.63 -0.90 1.42; O -2.42 1.76 -1.65", "imaginary_wavenumber_cm⁻¹": 1340}, "end": {"hydrogen_is": "a hydroxyl", "hydrogen": [{"nearest_O_Å": 0.971, "next_O_Å": 2.43, "between_those_O_Å": 3.37, "nearest_O's_metals": "In at 2.19 Å (5 O), In at 2.28 Å (6 O), In at 2.39 Å (6 O)", "Bader_charge_e": 0.58}]}, "end_over_the_start_eV": {"r²SCAN": 0.13, "HSE06": 0.18, "DD-PBE0": 0.18, "HISS": 0.22, "HSE06, relaxed": 0.18}, "barrier_eV": {"r²SCAN": 0.82, "HSE06": 0.88, "DD-PBE0": 0.88, "HISS": 1.01, "HSE06, relaxed": 0.86}, "barrier's_range_across_methods": {"eV": 0.19, "percent_of_their_mean": 21}, "zero-point_change_eV": -0.14, "rates": {"100 °C": {"prefactor_THz": 2100.0, "log10_of_the_rate_per_second": {"r²SCAN": 4.2, "HSE06": 3.5, "DD-PBE0": 3.4, "HISS": 1.6, "HSE06, relaxed": 3.7}, "range_in_decades": 2.5, "H's_rate_over_D's": 9.3}, "250 °C": {"prefactor_THz": 280.0, "log10_of_the_rate_per_second": {"r²SCAN": 6.5, "HSE06": 6.0, "DD-PBE0": 5.9, "HISS": 4.7, "HSE06, relaxed": 6.1}, "range_in_decades": 1.8, "H's_rate_over_D's": 3.9}, "400 °C": {"prefactor_THz": 120.0, "log10_of_the_rate_per_second": {"r²SCAN": 7.9, "HSE06": 7.5, "DD-PBE0": 7.5, "HISS": 6.5, "HSE06, relaxed": 7.6}, "range_in_decades": 1.4, "H's_rate_over_D's": 2.8}}}]}, {"charge": "−1", "start": {"hydrogen_is": "H on metal", "hydrogen": [{"nearest_O_Å": 2.494, "its_metals": "Zn at 1.67 Å (4 O), In at 1.86 Å (5 O)", "Bader_charge_e": -0.45}]}, "search": "22 relaxations at neighbouring places, 12 NEBs and 22 saddles", "ionising": "It can give electrons to the conduction band, as it becomes a hydroxyl. In r²SCAN the lowest such way found has its top 0.82 eV over the start. That is only an upper bound, and has no rate, since the band lies well over its true edge at this k-point.", "hops": "None with a converged saddle and its electrons trapped all the way was found within about 2.5 eV, which doesn't show that there is none."}], "note_on_the_runs": "A run of rough relaxations has up to four, with the time of all and the steps of the longest.", "run_times": ["rough r²SCAN relaxations of a search, in our DFT code, 4 runs (169 atoms): 287 to 384 s each on 4 vCPUs (AMD EPYC).", "rough r²SCAN bands, with their saddles and descents, in our DFT code, 54 runs (169 atoms): 111 to 2,500 s each on 8 vCPUs (AMD EPYC, Intel Xeon).", "r²SCAN saddle search and single point, in our DFT code, 4 runs (169 atoms): 232 to 481 s each on 8 vCPUs (AMD EPYC).", "single points in HSE06, DD-PBE0, HISS, with the search for lower states, in our DFT code, 5 runs (169 atoms): 37 to 51 s each on one H200.", "HSE06 saddle search and single point, in our DFT code, 3 runs (169 atoms): 29 to 32 s each on one H200.", "r²SCAN relaxation and single point, in our DFT code, 3 runs (169 atoms): 212 to 236 s each on 8 vCPUs (AMD EPYC).", "HSE06 relaxation and single point, in our DFT code, 3 runs (169 atoms): 20 to 29 s each on one H200.", "the whole cell's rough r²SCAN force constants, by finite differences, in our DFT code, 3 runs (169 atoms): 182 to 257 s each on one H200.", "the whole cell's rough r²SCAN force constants, by finite differences, in our DFT code (169 atoms): 191 s on one H100.", "single points in HSE06, DD-PBE0, HISS, with the search for lower states, in our DFT code (169 atoms): 46 s on one H100.", "rough r²SCAN relaxations of a search, in our DFT code, 6 runs (169 atoms): 70 to 388 s each on 8 vCPUs (AMD EPYC)."]}